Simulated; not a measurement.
{"formula": "Zr11Ir4Zn9", "space_group": "Cmmm", "property": "magnetic ground state among collinear orders", "method": {"name": "r²SCAN", "program": "dft", "known_error": "On metals with no moment on V to Ni or in an f shell in our tests, it told rightly whether a magnet has a net moment or is an antiferromagnet in 4 of 7, gave moments to 7 of 18 that have no magnetic order, and made weak magnets' moments several times too large. Its competing phases and elements may have used any of our builds. Put on one zero, their energies agreed within 0.13 meV per atom in nine of ten, but about one magnetic run in fifty ended in another state."}, "notes": ["The moments are spins alone, and a site's is that within a sphere whose radius is about 0.4 of its atom's shortest bond.", "A label such as Zr1 counts that element's sites, in the structure's order.", "The values with spin–orbit coupling rest on a further run, with no atom moved and the spins started along c. All the others leave it out.", "r²SCAN can give a metal moments that are too large, or that the real one lacks, and can choose the wrong order."], "caution": "Some of these results are doubtful; see the notes after them.", "values": {"magnetic_order": "ferromagnetic", "kind_of_order_is_decided_in_this_method": false, "net_moment_μB_per_formula_unit": 2.24, "magnetisation_T": 0.059, "site_moments_μB": {"Zr1": 0.11, "Zr3": 0.49, "Zr5": 0.08}, "spin_polarisation_at_fermi_level_percent": -5, "with_spin_orbit": {"sizes_of_spin_moments_μB": {"Zr": {"from": 0.0, "to": 0.48}}, "net_spin_moment_μB_per_formula_unit": 2.17}, "without_it_on_the_same_k_points": {"sizes_of_spin_moments_μB": {"Zr": {"from": 0.0, "to": 0.48}}, "net_spin_moment_μB_per_formula_unit": 2.15}, "list_of_orders": [{"order": "spins opposed in none of the Zr3–Zr3 pairs at 6.63 Å and half at 7.49 Å", "energy_meV_per_magnetic_atom": -2.6}, {"order": "spins opposed in all of the Zr3–Zr3 pairs at 6.63 Å and none at 7.49 Å", "energy_meV_per_magnetic_atom": -2.4}, {"order": "spins opposed in all of the Zr3–Zr3 pairs at 6.63 Å and half at 7.49 Å", "energy_meV_per_magnetic_atom": -0.8}, {"order": "parallel spins", "energy_meV_per_magnetic_atom": 0}]}, "structure": {"cell": {"a": 13.289, "b": 20.148, "c": 3.321}, "sites": [["Zr", "2a", 0, 0, 0], ["Zr", "4g", 0.2961, 0, 0], ["Zr", "4i", 0, 0.1644, 0], ["Zr", "4i", 0, 0.3668, 0], ["Zr", "8p", 0.2329, 0.1723, 0], ["Ir", "8q", 0.156, 0.3979, 0.5], ["Zn", "2c", 0.5, 0, 0.5], ["Zn", "8q", 0.1043, 0.2636, 0.5], ["Zn", "8q", 0.1386, 0.0705, 0.5]], "relaxed_in": "r²SCAN", "starting_structure": "a calculated one from the Alexandria database"}, "ground_state": {"method": "r²SCAN", "program": "dft", "energy_above_hull_meV_per_atom": 50}, "notes_on_the_results": {"notes": ["By their coarse meshes of k-points, the list's energies can be several meV off.", "The polarisation is averaged over about 0.1 eV, and is negative since it favours the minority spin.", "The magnetic order is undecided, since the lowest states are too close to rank with confidence. One of them has opposed spins and no net moment, and the values are for another.", "No state is clearly lower than this one, of those found from 15 collinear starts. The list's distances and energies, per magnetic atom, are from rougher runs with fewer k-points, on the structure relaxed from parallel spins. With the full k-points, and relaxed only where that promised a gain, the best other state lies 0.8 meV per magnetic atom lower. That is so slight that parallel spins are shown by convention. The list leaves out further states, from +0.1 up. The atoms that count as magnetic here are 2/11 of the Zr."]}}